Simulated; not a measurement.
{"formula": "Sc2ZrCu", "space_group": "P4/mmm", "property": "optical response and colour of a metal", "method": {"name": "r²SCAN", "program": "dft", "known_error": "In our tests on 21 metals, its reflectance near 633 nm missed the measured one by 4 percentage points in the median, but by 19 to 28 in copper, TiN and AuAl₂, and in an earlier test by 38 in VN."}, "notes": ["The spectrum is that of independent particles, without local fields or spin–orbit coupling. The free electrons' damping isn't calculated, but taken as 0.1 eV. The transitions between bands are smeared by 0.1 eV, and their lifetimes, which would smooth peaks and dips, are left out.", "A reflectance is a flat surface's at normal incidence, and the colour is that of its mirror reflection in daylight. They and ε are means over polarisations. The film is free-standing and has that mean ε, and the sunlight is AM1.5G. The sphere is far smaller than the wavelength, and a value for a range is a mean over photon energy.", "r²SCAN puts the filled d bands of Cu too high, so any transitions from them begin too low, in a true metal by some tenths of an eV.", "The lowest plasmon is taken as the first energy at which ε₁ rises through zero with an ε₂ under 2, or under 5 if that zero is sharp. The strongest peak of energy loss can lie far higher. Over 8 eV ε₁ often grazes zero, so the plasmon can be many eV wide, and another zero could have counted. Its energy hasn't been tested against measurement."], "values": {"unscreened_plasma_energy_of_free_electrons_eV": 3.79, "least_unscreened_plasma_energy_over_polarisations_eV": 3.23, "polarisation_of_plasmon_and_onset": "across c", "lowest_plasmon_eV": 13.93, "interband_onset_eV": null, "reflectance_percent": {"450 nm": 53, "550 nm": 56, "633 nm": 53, "650 nm": 54}, "permittivity_at_633_nm": {"ε1": -2.5, "ε2": 16}, "interband_ε2": {"0.5 eV": 57, "0.75 eV": 44, "1 eV": 34, "1.25 eV": 29, "1.5 eV": 24, "2 eV": 16, "3 eV": 9.6, "5 eV": 6.6}, "plasmonic_quality_−ε1/ε2_at_633_nm": 0.16, "colour_CIELAB": {"L*": 79, "a*": -3, "b*": 3, "C*": 4}, "sunlight_absorbed_by_an_opaque_piece_percent": 40, "daylight_through_a_10_nm_film_percent": 27, "width_of_hyperbolic_range_eV": 0.0, "absorption_of_a_small_sphere_in_water_um2_per_um3": {"400 to 700 nm": 21, "700 to 1350 nm": 5.7}, "mean_interband_ε2_from_800_to_2500_nm": 36}, "structure": {"cell": {"a": 3.19, "c": 8.022}, "sites": [["Sc", "2g", 0, 0, 0.2914], ["Zr", "1c", 0.5, 0.5, 0], ["Cu", "1d", 0.5, 0.5, 0.5]], "relaxed_in": "r²SCAN", "starting_structure": "a calculated one from the Alexandria database"}, "ground_state": {"method": "r²SCAN", "program": "dft", "energy_above_hull_meV_per_atom": 52, "magnetic_order": "none"}, "notes_on_the_results": {"notes": ["The free electrons' plasma energy is 3.79 eV (4.0 across c and 3.2 along c). The plasmon is given for light polarised across c, where the crystal conducts best. With the transitions between bands, the lowest plasmon lies at 13.93 eV, where that polarisation's ε₁ rises through zero and ε₂, with the free electrons' part, is 0.47.", "For light polarised across c, the ε₂ of the transitions between bands is already over 1 at 0.3 eV, the lowest energy that is looked at, so no onset is given. A clear window, in which it stays under 1 just above the plasmon, is looked for only where the plasmon lies under 5 eV.", "The absorption of a small sphere of it in water has no strong, clear peak between 0.5 and 5 eV, but rises to 77 μm² per μm³ by 5 eV. The sphere's plasmon needs ε₁ near −3.5 and a small ε₂.", "From 3.64 eV to 4.10 eV, ε₁ is negative for one polarisation and positive for another. But to count as hyperbolic it has to be larger in size than ε₂ in both, and no such range is 0.05 eV wide. Within that stretch it comes nearest at 4.03 eV, where ε is −0.77 + 9.3i across c and 0.77 + 8.9i along c."]}, "run_times": {"this_property": ["r²SCAN single point with independent-particle optics (4 atoms, 726 k-points, 363-point k-mesh for the optics, 68 bands, k·p interpolation between the k-points): 26 s on 4 vCPUs (AMD EPYC)."]}}